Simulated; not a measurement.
{"material": "AlN with B on 16.7% of the cation sites, as a (0001) film at 0% biaxial strain", "series": ["AlN with 8 X on cation sites, in a cell of 48 formula units, as a film at 0% strain: the element X changes", "AlN with n B on cation sites, in a cell of 48 formula units, as a film at 0% strain: the number n changes", "Wurtzites with 8 B on cation sites, in a cell of 48 formula units, as a film at 0% strain: the host changes", "AlN with 8 B on cation sites, in a cell of 48 formula units, as a film: the strain changes"], "method": "Plane-wave PAW DFT in our DFT code, with static nuclei, in a neutral periodic cell of 48 formula units, Al40B8N48. Structures were searched with the learned potential PET-MAD, which also proposed the steps, and relaxed on r²SCAN+rVV10's forces at the k-point (¼, ¼, ¼). Values in r²SCAN, PBEsol and LDA are each relaxed again in that functional, on its own lattice, and HSE06's are single points on the r²SCAN+rVV10 structures. Energies, gaps and charges are taken on four k-points that include Γ, after a search for lower electronic states, which also tries spin in the main method, and in the others if the gap is narrow. A gap is between the last filled and the first empty level there, a defect's included. The smooth cutoff is centred at 570 eV, or 510 eV in HSE06. The film is a bulk cell with no surfaces, whose plane is held at this strain from the same composition's stress-free wurtzite phase (positive is tensile). Its height is free. The cations are in one fixed quasi-random arrangement. Coordinations are Hoppe's effective ones, with their weighted bond lengths. The layered structure is the wurtzite's own cell, relaxed with each column's mean buckling held at zero, so it needn't be a minimum. Two cells' levels are lined up by the mean electrostatic potential at their N atoms. There is no vibrational, surface or interface energy.", "known_errors": ["The checks against measurements give mean differences, for r²SCAN+rVV10 unless another method is named. Our marks were set beforehand. A value's is in brackets, and changes between compositions or stresses have to be within 50% of their size, with 80% going the right way.", "The lattice constant a, against AlScN and GaScN films: 0.8% off on 13 values (mark 1%); the changes are 31% off; 9 of 9 go the right way. This met our marks.", "The ratio c/a, against AlScN, AlBN, GaScN and ZnMgO films: 0.9% off on 20 values (mark 1.5%); the changes are 33% off; 12 of 12 go the right way. This met our marks.", "The HSE06 gap, against AlScN, AlBN, AlYN and ZnMgO films: 12% off on 13 values (mark 10%); the changes are 39% off; 7 of 8 go the right way. This missed our marks.", "The dopant's share past which rock salt is lower than wurtzite, against where it first appears in films: 33% off on 4 values (mark 25%). This missed our marks. It's 49% against 35 to 40% in AlScN, 37% against 58% in ZnMgO, and 19% against 30% in AlCrN.", "Other dopants weren't checked, nor the effects of vacancies or strain.", "VASP's r²SCAN+rVV10 differs by 1% on 7 energies (of 339 meV per formula unit on average).", "In undoped crystals, on 33 energies (of 350 meV per formula unit on average), the differences from the RPA are 3% for r²SCAN+rVV10, 5% for r²SCAN, 9% for PBEsol, 6% for LDA and 4% for HSE06.", "A doped cell's stress-free phases are searched twice, the second time harder. So a lower form may remain.", "Another quasi-random arrangement of the dopants changed 36 energies between phases by 5% on average, and 27 meV per formula unit at most."], "energy_over_the_wurtzite_phase_meV_per_formula_unit": {"layered hexagonal (held flat)": {"r²SCAN+rVV10": 364.3, "r²SCAN": 358.9, "PBEsol": 351.7, "LDA": 366.6, "HSE06": 360.9, "methods_agree_on_the_sign": "yes"}}, "lowest_of_these": {"r²SCAN+rVV10": "wurtzite", "r²SCAN": "wurtzite", "PBEsol": "wurtzite", "LDA": "wurtzite", "HSE06": "wurtzite"}, "changes": {"from": "AlN with B on 16.7% of the cation sites, stress-free", "the layered hexagonal (held flat) phase's energy over the wurtzite phase's, in meV per formula unit": {"r²SCAN+rVV10": 66.5, "r²SCAN": 60.5, "PBEsol": 70.3, "LDA": 76.5, "HSE06": 61.8, "methods_agree_on_the_sign": "yes"}, "the wurtzite phase's gap, in eV": {"r²SCAN+rVV10": 0.0, "r²SCAN": 0.0, "PBEsol": 0.0, "LDA": 0.0, "HSE06": 0.0, "methods_agree_on_the_sign": "too close to tell"}, "the wurtzite phase's last filled and first empty levels, in eV": {"HSE06": [0.0, 0.0]}}, "phases": {"wurtzite": {"search": "PET-MAD relaxed 17 starts, of which 17 kept this phase, and r²SCAN+rVV10 refined 1.", "r²SCAN+rVV10": {"a_A": 3.018, "c_A": 4.842, "c_over_a": 1.604, "mean_u": 0.3813, "least_and_most_buckling_of_a_column_A": [0.5, 0.78], "volume_per_cation_site_A3": 19.1, "by_element": {"Al": {"coordination": 4.0, "bond_A": 1.877, "bader_charge_e": 2.5}, "B": {"coordination": 3.9, "bond_A": 1.649, "bader_charge_e": 2.19}, "N": {"coordination": 3.7, "bond_A": 1.814, "bader_charge_e": -2.45}}, "mean_stress_in_the_plane_GPa": -0.1}, "r²SCAN": {"a_A": 3.022, "c_A": 4.849}, "PBEsol": {"a_A": 3.025, "c_A": 4.849}, "LDA": {"a_A": 3.002, "c_A": 4.811}, "gap_eV": {"r²SCAN+rVV10": 4.99, "r²SCAN": 5.0, "PBEsol": 4.23, "LDA": 4.48, "HSE06": 5.76}}, "layered hexagonal (held flat)": {"r²SCAN+rVV10": {"a_A": 3.018, "c_A": 4.789, "c_over_a": 1.587, "mean_u": 0.5, "least_and_most_buckling_of_a_column_A": [0.0, 0.0], "volume_per_cation_site_A3": 18.89, "by_element": {"Al": {"coordination": 3.5, "bond_A": 1.829, "bader_charge_e": 2.51}, "B": {"coordination": 2.9, "bond_A": 1.493, "bader_charge_e": 2.28}, "N": {"coordination": 2.8, "bond_A": 1.711, "bader_charge_e": -2.48}}, "mean_stress_in_the_plane_GPa": -16.1}, "r²SCAN": {"a_A": 3.022, "c_A": 4.832}, "PBEsol": {"a_A": 3.025, "c_A": 4.759}, "LDA": {"a_A": 3.002, "c_A": 4.7}, "gap_eV": {"r²SCAN+rVV10": 3.7, "r²SCAN": 3.69, "PBEsol": 3.08, "LDA": 3.27, "HSE06": 4.41}, "last_filled_and_first_empty_levels'_shifts_from_the_wurtzite_phase_eV": {"HSE06": [1.03, -0.32]}}}, "r²SCAN+rVV10_structure_of_the_wurtzite_phase": {"cell_A": [[9.055, 0.0, 0.0], [0.0, 10.456, 0.0], [0.0, 0.0, 9.685]], "fractional_positions": {"Al": "0.9982 0.9982 0.0006; 0.1685 0.2527 0.0001; 0.9991 0.1719 0.2499; 0.1710 0.4237 0.2542; 0.0047 0.9995 0.5002; 0.1726 0.2498 0.5010; 0.9998 0.1663 0.7511; 0.1745 0.4241 0.7437; 0.9949 0.4981 0.0051; 0.1752 0.7462 0.9987; 0.9966 0.6638 0.2504; 0.1754 0.9117 0.2560; 0.0039 0.5020 0.4959; 0.1799 0.7432 0.4990; 0.0024 0.6661 0.7511; 0.1745 0.9105 0.7433; 0.3389 0.0000 0.9995; 0.4995 0.2504 0.9934; 0.3361 0.1640 0.2544; 0.4987 0.4283 0.2526; 0.4936 0.2546 0.5046; 0.3344 0.1702 0.7450; 0.3377 0.5056 0.9895; 0.5014 0.7481 0.0039; 0.4990 0.9098 0.2493; 0.4916 0.7450 0.4921; 0.4977 0.9132 0.7489; 0.8304 0.2493 0.0056; 0.6633 0.1735 0.2441; 0.6575 0.0032 0.4991; 0.8314 0.2523 0.4945; 0.6628 0.1687 0.7545; 0.8267 0.4156 0.7491; 0.6665 0.5000 0.0050; 0.8234 0.7513 0.0054; 0.8259 0.9154 0.2462; 0.6584 0.5001 0.4934; 0.8299 0.7515 0.4960; 0.6551 0.6604 0.7496; 0.8258 0.9172 0.7548", "B": "0.3355 0.9983 0.5040; 0.5016 0.4229 0.7463; 0.3397 0.6552 0.2546; 0.3391 0.5019 0.4975; 0.3407 0.6640 0.7459; 0.6647 0.0000 0.0043; 0.8337 0.4226 0.2578; 0.6682 0.6597 0.2584", "N": "0.0019 0.9958 0.1948; 0.1708 0.2540 0.1946; 0.0022 0.1690 0.4416; 0.1890 0.4256 0.4503; 0.0001 0.9945 0.6942; 0.1659 0.2534 0.6919; 0.9992 0.1672 0.9454; 0.1667 0.4214 0.9398; 0.9832 0.4908 0.2020; 0.1885 0.7371 0.1975; 0.0029 0.6724 0.4419; 0.1879 0.9208 0.4518; 0.9958 0.4995 0.6883; 0.1884 0.7342 0.6937; 0.9971 0.6699 0.9478; 0.1698 0.9147 0.9382; 0.3357 0.9984 0.1888; 0.4956 0.2605 0.1876; 0.3353 0.1475 0.4501; 0.4775 0.4245 0.4441; 0.3366 0.0020 0.6730; 0.4989 0.2726 0.6985; 0.3325 0.1654 0.9368; 0.5021 0.4180 0.9197; 0.3347 0.5191 0.1865; 0.5000 0.7290 0.2036; 0.3353 0.6443 0.4254; 0.4809 0.9214 0.4452; 0.3508 0.5106 0.6835; 0.4818 0.7409 0.6893; 0.3391 0.6689 0.9150; 0.5179 0.9223 0.9474; 0.6628 0.0025 0.1739; 0.8309 0.2722 0.1995; 0.6602 0.1710 0.4375; 0.8326 0.4203 0.4241; 0.6613 0.0020 0.6892; 0.8310 0.2486 0.6886; 0.6662 0.1488 0.9504; 0.8295 0.4145 0.9400; 0.6812 0.5084 0.2052; 0.8111 0.7402 0.1999; 0.6644 0.6674 0.4237; 0.8291 0.9209 0.4389; 0.6487 0.4908 0.6893; 0.8270 0.7475 0.6908; 0.6643 0.6641 0.9397; 0.8137 0.9249 0.9514"}}, "run_times": ["one phase's search with PET-MAD, and its r²SCAN+rVV10 relaxations in our DFT code (96 atoms): 140 s on 4 vCPUs (AMD EPYC).", "one phase's search with PET-MAD, and its r²SCAN+rVV10 relaxations in our DFT code (96 atoms): 214 s on 8 vCPUs (AMD EPYC).", "one phase's r²SCAN+rVV10 relaxations in our DFT code as a clamped film, with starts and steps from PET-MAD (96 atoms): 183 s on 4 vCPUs (AMD EPYC).", "one route's r²SCAN+rVV10 relaxations and elastic bands in our DFT code, with starts and steps from PET-MAD (96 atoms): 665 s on 8 vCPUs (AMD EPYC).", "r²SCAN+rVV10 single points in our DFT code, with a search for lower electronic states and Bader charges (96 atoms): 122 s on 16 vCPUs (AMD EPYC).", "the phases, bands and saddle relaxed again in r²SCAN, in our DFT code, with steps from PET-MAD (96 atoms): 590 s on 8 vCPUs (AMD EPYC).", "r²SCAN single points in our DFT code, with a search for lower electronic states (96 atoms): 37 s on 16 vCPUs (AMD EPYC).", "the phases, bands and saddle relaxed again in PBEsol, in our DFT code, with steps from PET-MAD (96 atoms): 385 s on 8 vCPUs (AMD EPYC).", "PBEsol single points in our DFT code, with a search for lower electronic states (96 atoms): 25 s on 16 vCPUs (AMD EPYC).", "the phases, bands and saddle relaxed again in LDA, in our DFT code, with steps from PET-MAD (96 atoms): 372 s on 8 vCPUs (AMD EPYC).", "LDA single points in our DFT code, with a search for lower electronic states (96 atoms): 32 s on 16 vCPUs (AMD EPYC).", "HSE06 single points in our DFT code, with a search for lower electronic states (96 atoms): 23 s on one H200."]}